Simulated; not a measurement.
{"formula": "Sr5V3O12(O2)", "space_group": "P6_3/m", "property": "surface energy and work function", "of": {"face": "(1 0 -1 0)", "terminations": ["SrO2 (out of Sr2O2), with O at 0.62 Å beneath it as cut", "Sr (out of Sr2O2), with O at 0.76 Å beneath it as cut"]}, "method": {"name": "r²SCAN on a slab", "program": "dft", "known_error": "In our r²SCAN tests on four faces of Fe and Ni, work functions were 0.25 to 1.0 eV too low, and Fe's mean surface energy matched measurement; other magnets' are untested."}, "notes": ["The slab was started in the crystal's magnetic order, and no other was tried at the face.", "The surface stress is rough: in our test on one face of a metal, it went from 0.8 to 1.9 N/m with the mesh and the thickness.", "The moments are sizes, for each element's outermost atoms, however deep those lie. Each is within a sphere whose radius is about 0.4 of its atom's shortest bond, so a change in that bond at the face changes the value by that alone.", "The cut shares one plane's atoms unevenly between the two sides, and a face that ends in a whole plane can have very different values.", "The cut breaks 21.5 Sr–O (2.49 to 2.95 Å) bonds per nm², for the two new faces together.", "The slab's two sides differ, so its energy and stress are their means, and any pair of numbers is in the order of the terminations.", "The slab is bare and stoichiometric. A learned potential (PET-OMat) chose its cut and starting positions, from which r²SCAN relaxed it, with its middle held. A reconstruction may have been missed, and no other thickness was tried.", "The remaining notes are on the crystal's structure and ground state.", "r²SCAN can give a metal moments that are too large, or that the real one lacks, and can choose the wrong order."], "caution": "Some of these results are doubtful; see the notes after them.", "structure": {"cell": {"a": 10.075, "c": 7.379}, "sites": [["Sr", "4f", "1/3", "2/3", 0.0013], ["Sr", "6h", 0.0067, 0.2504, 0.25], ["V", "6h", 0.4015, 0.3695, 0.25], ["O", "4e", 0, 0, 0.0897], ["O", "6h", 0.1637, 0.68, 0.25], ["O", "6h", 0.5286, 0.127, 0.25], ["O", "12i", 0.0937, 0.3457, 0.5663]], "relaxed_in": "r²SCAN", "starting_structure": "a guess, made by putting other elements into another crystal's structure, and relaxing or resizing it with learned potentials", "slab": {"atoms": 88, "thickness_A": 17.5, "surface_cell": {"a": 7.38, "b": 10.08, "gamma": 90.0}}}, "values": {"mean_surface_energy_J_per_m2": 0.85, "work_function_eV": [4.26, 3.63], "mean_tensile_surface_stress_averaged_over_directions_N_per_m": 0.0, "outer_atoms_move_out_from_slab_middle_A": [{"Sr": -0.19, "O": -0.09}, {"Sr": -0.39}], "moment_within_spheres_of_topmost_atoms_μB": [{"O": 0.0}, {"O": 0.0}], "their_moment_within_spheres_in_the_crystal_μB": [{"O": 0.0}, {"O": 0.0}]}, "ground_state": {"method": "r²SCAN", "program": "dft", "energy_above_hull_meV_per_atom": 0, "magnetic_order": "ferromagnetic", "kind_of_order_is_decided_in_this_method": false}, "notes_on_the_results": {"notes": ["Those differ slightly, which adds to the error of any difference between the runs, and can by itself fail a check.", "The remaining notes are on the crystal's structure and ground state.", "The magnetic order is undecided, since the runs disagree on how the lowest states rank.", "The crystal's O₂ or O₃ groups have unpaired electrons, which r²SCAN spreads into a band. The superoxides of K, Rb and Cs are really insulators (Kováčik et al., 2012, arXiv:1206.1423), and this crystal may well be one too."]}, "run_times": {"this_property": ["The learned potential PET-OMat, first guess at the structure, which DFT may not use (44 atoms): 12 s on 4 vCPUs (AMD EPYC).", "The learned potential PET-OMat, screening and relaxations of candidate slabs, 4 runs: from 2.8 min (at most 96 atoms, 1 face) to 23 min (at most 200 atoms, 9 faces) on 16 vCPUs, summing to 39 min.", "r²SCAN relaxation in a fixed cell, 3 runs (88 atoms, spin-polarised, cell with vacuum): from 2.4 min (16 k-points, 7 steps) to 10 min (12 k-points, 8 steps) on 16 vCPUs (AMD EPYC), summing to 18 min.", "r²SCAN single point, 5 runs (spin-polarised): from 73 s (44 atoms, 324 k-points) to 11 min (88 atoms, 30 k-points, cell with vacuum) on 16 vCPUs (AMD EPYC), summing to 28 min.", "r²SCAN single point with band energies, 2 runs (88 atoms, spin-polarised, cell with vacuum): 5.5 min (36 k-points, bands at 6 k-points) and 13 min (30 k-points, bands at 14 k-points) on 16 vCPUs (AMD EPYC).", "r²SCAN single point (44 atoms, 360 k-points, spin-polarised): 5.7 min on 32 vCPUs (AMD EPYC).", "Together these used 31 vCPU-hours.", "These runs were for 3 cuts of its faces together."]}}